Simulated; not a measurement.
{"formula": "BiTaO4", "space_group": "Pnna", "property": "point defect", "of": {"defect": "Ti on Ta's site"}, "method": {"name": "r²SCAN supercell at one k-point, searched from several starting structures in PBEsol, relaxed in VASP, given its energies by single points in our DFT code, corrected for its size, and set against HSE06's band edges", "program": "VASP 6.6.1 for the supercells' structures, with our DFT code for their energies, our DFT code for the band edges and the permittivity, and pydefect 0.10.1 for the correction", "known_error": "Twenty-four acceptors' levels were 0.26 eV from measured ones on average, and mostly too deep; formation energies were 0.5 eV off for Schottky and Frenkel pairs, nearly all in halides, and a like calculation of neutral oxygen vacancies was 0.8 eV off. All those tests but the oxygen vacancies' had VASP's energies for the supercells, and not our DFT code's. The cells weren't relaxed again in our DFT code, which would usually change the energies only slightly."}, "notes": ["Charges from +3 to −1 were calculated, in a supercell of 96 atoms whose images lie 11.3 Å apart. There, at one mean-value k-point, away from Γ, VASP relaxed 14 defect structures with PBEsol, and then, with r²SCAN, the best at each charge that the defect held. A relaxation stops, often at its first step in the second functional, once it is predicted to gain under 4 meV more in the first or 8 meV in the second, and that gain is counted. One that runs out of steps may have up to 50 meV left. The size correction (after Kumagai and Oba) uses a static permittivity of 30 to 112 by axis.", "Where Ti has a partly filled d or f shell, its levels are less sure, since r²SCAN misplaces such a shell.", "Only the nearest neighbours are listed, so longer bonds may be left out. In such a compound of Bi and Ta, HSE06's gap may be too wide as well as too narrow, and the levels' depths err with it. The edges' error also passes into the formation energies of charged states, and of those with a shallow or localised carrier.", "The remaining notes are on the crystal's structure and ground state.", "With spin–orbit coupling a gap in r²SCAN is usually too narrow, so it needn't be nearer the real one than the gap without."], "structure": {"cell": {"a": 5.66, "b": 11.801, "c": 4.985}, "sites": [["Bi", "4c", 0.25, 0, 0.2209], ["Ta", "4d", 0.6361, 0.25, 0.25], ["O", "8e", 0.0849, 0.0977, 0.9123], ["O", "8e", 0.1435, 0.6959, 0.0058]], "relaxed_in": "r²SCAN", "starting_structure": "a measured one from the Crystallography Open Database"}, "values": {"host_band_gap_eV": 4.45, "stable_charges": [2, -1], "further_charges_may_be_stable": true, "transition_levels": [{"charges": "+2/-1", "above_valence_band_eV": 1.07, "below_conduction_band_eV": 3.38}], "formation_energy_with_fermi_level_at_valence_band_top_eV": {"+2": null, "+1": 0.42, "-1": 2.51}, "formation_energy_with_fermi_level_in_mid_gap_eV": 0.29, "growth_for_these_energies": {"favours_the_defect": "most", "chemical_potentials_from_elements_at_0_K_eV": {"Ti": -7.82, "Ta": -8.45}, "in_equilibrium_with": ["O₂ gas at 1000 K and 1 bar", "solid Bi₂Ti₄O₁₁ from the Materials Project", "solid Bi₇Ti₄TaO₂₁ (structure by analogy)"]}, "unpaired_electrons": {"+2": null, "-1": 0}}, "ground_state": {"method": "r²SCAN", "program": "our DFT code", "energy_above_hull_meV_per_atom": 0, "magnetic_order": "none"}, "notes_on_the_results": {"notes": ["Aligned by the mean electrostatic potential, HSE06's valence-band top lies 0.67 eV below r²SCAN's, and its conduction-band bottom 0.28 eV above r²SCAN's, whose gap is 3.50 eV with the supercell's settings. These values leave out spin–orbit coupling, which narrows the ground state's gap by 0.27 eV. Unless it is said below, a deep level stays put while those edges move, so its depth changes by that edge's shift.", "The formation energies and levels are from single points in our DFT code with r²SCAN, at the same k-point, on the structures that VASP relaxed: the perfect cell's and the defect's at charges of +2, +1, 0 and −1, and also as the trapped hole distorts it. The elements' energies are our DFT code's too, as the chemical potentials are. The structures, the spins, the orbitals that decide which states count and the relaxation that follows a capture are VASP's. So are r²SCAN's own gap and band edges above.", "The level (+2/−1) takes more than one electron at once (negative U), and there the charge +1 lies 0.05 eV higher and 0 lies 0.35 eV higher with its hole self-trapped (and its self-interaction taken out).", "At a charge of −1, it has 6 O at 1.85 to 2.14 Å, where Ta had 6 O at 1.89 to 2.10 Å. At a charge of +2, with one unpaired electron and 87% of the atoms' spin on two O, it has 6 O at 1.82 to 2.10 Å, where Ta had 6 O at 1.89 to 2.10 Å, and lies 0.5 Å off the site, and 2 O atoms have moved 0.8 Å off their sites, and two O have formed a bond of 1.37 Å.", "The following capture's numbers are only for information, and aren't settled, since one of its two states is never stable. At a charge of 0 the defect can capture an electron from the conduction-band bottom, which frees 3.73 eV. The atoms then move, by 3.3 amu^½ Å in mass-weighted distance, and give 1.10 eV to phonons, so the emission peaks at 2.63 eV. Of that relaxation, 0.29 eV is the correction for the cell's size, mostly for the ions' polarisation beyond it. The motion and its forces are only those within the cell. By the forces that set off that motion, the phonons' mean energy is 51 meV, and so the Huang–Rhys factor is 21. That makes the band 0.56 eV wide at half its height in the cold, and 0.64 eV at 300 K. The two states' parabolas cross 1.6 eV up, which is the classical barrier to capture without light. Any error in HSE06's gap passes into these energies. This capture is at the level (0/−1), 0.72 eV above the valence-band top and 3.73 eV below the conduction-band bottom. That isn't among the levels above, since the state at a charge of 0 misses being stable by 0.35 eV where it comes nearest. In that state the hole traps itself. 69% of its orbital is on one O, with 7% on another O nearby. The first O's bond to Ti, of 1.86 Å, lengthens by 0.19 Å, and its bond to Ta, of 2.05 Å, lengthens by 0.09 Å.", "With the Fermi level at the valence-band top, the formation energy is 1.79 eV at a charge of 0. By these runs that charge is never stable.", "O₂ is taken as no richer than at 1000 K and 1 bar, and all else is at 0 K. With the Fermi level near enough to the valence-band top, or less than 1.94 eV below the conduction-band bottom, its energy is below zero, so it would form until it had pushed the Fermi level back.", "With two or more holes, this defect may have a lower structure than the search found, since two O atoms can then bond, and not every pair was tried. So the values that this is likeliest to change aren't given, and the others are for the structures that were found.", "The remaining notes are on the crystal's structure and ground state.", "Without spin–orbit coupling, a wide gap in r²SCAN of an oxide of Bi is typically within about 10% of the measured edge of absorption."]}, "run_times": {"this_property": ["Our DFT code, r²SCAN single point, 7 runs: from 12 s (24 atoms, 24 k-points) to 2.0 min (96 atoms, 1 k-point, spin-polarised) on 4 vCPUs, summing to 7.9 min.", "Our DFT code, HSE06 single point with band energies (24 atoms, 18 k-points, bands at 3 k-points): 68 s on 16 vCPUs (AMD EPYC).", "Our DFT code, r²SCAN single point with band energies, 2 runs (24 atoms, 64 k-points): 22 s (bands at 4 k-points) and 28 s (bands at 14 k-points) on 4 vCPUs.", "Our DFT code, r²SCAN DFPT Γ-point phonons, permittivity and Born charges with their ground state (24 atoms, 24 k-points, further k-points of its own for the field's response): 68 s on 16 vCPUs (AMD EPYC).", "Our DFT code, r²SCAN DFPT Γ-point phonons with their ground state (24 atoms, 120 k-points): 2.3 min on 16 vCPUs (AMD EPYC).", "pydefect, finite-size charge corrections, 23 runs: 2 to 5 s each on 4 vCPUs, summing to 63 s.", "Its runs, timed or not, include those on the perfect crystal, and any on an element, but not those behind its hull of competing phases."]}}